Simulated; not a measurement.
{"formula": "BaPtSn2Si", "space_group": "I4mm", "property": "relaxed structure and formation energy", "method": {"name": "r²SCAN", "program": "dft", "known_error": "On alloys and other crystals with few anions or none in our tests, it missed measured formation enthalpies by 0.05 eV per atom and volumes by 1.5% on average. Its competing phases and elements may have used any of our builds. Put on one zero, their energies agreed within 0.13 meV per atom in nine of ten, but about one magnetic run in fifty ended in another state."}, "notes": ["A learned potential took the relaxation's first steps, and DFT finished it. No distortion of lower symmetry was looked for, except any that an order of spins or orbitals brings, so the crystal may be unstable against one.", "The values with spin–orbit coupling rest on a further run, with no atom moved. All the others leave it out.", "The hull is built from a list of measured and predicted phases of these elements, in the same method. Most of those were relaxed by a learned potential and then loosely by DFT, which in a few left the potential's cell as it was.", "In our tests the cohesive energies of 22 transition metals missed by 0.4 eV per atom on average, and a compound carries its elements' errors in proportion.", "The states at the Fermi level are averaged over about 0.1 eV.", "The formation energy is relative to bcc Ba, fcc Pt, grey Sn and diamond Si.", "Our list of phases has no other structure of this formula, so none was compared.", "r²SCAN puts grey tin, the reference for Sn, about 0.1 eV per atom too far below white tin, the metal (against the real difference in Mehl et al., arXiv:2010.07168). So a metal's formation energy can be about 0.1 eV too high for each Sn atom, as our fit to measured intermetallics also finds, with a wide scatter. That changes its energy above the hull only where elemental Sn is a competing phase."], "structure": {"cell": {"a": 4.768, "c": 10.749}, "sites": [["Ba", "2a", 0, 0, 0], ["Pt", "2a", 0, 0, 0.3657], ["Sn", "4b", 0, 0.5, 0.2426], ["Si", "2a", 0, 0, 0.5855]], "relaxed_in": "r²SCAN", "before_relaxation": {"source": "a calculated one from the Open Quantum Materials Database", "space_group": "I4mm", "cell": {"a": 4.798, "c": 10.833}, "sites": [["Ba", "2a", 0, 0, 0], ["Pt", "2a", 0, 0, 0.3664], ["Sn", "4b", 0, 0.5, 0.2422], ["Si", "2a", 0, 0, 0.5853]]}}, "values": {"formation_energy_eV_per_atom": -0.682, "energy_above_hull_meV_per_atom": 48, "cohesive_energy_eV_per_atom": 4.46, "band_gap_eV": 0.0, "states_at_fermi_level_per_eV_per_atom": 0.3, "unenhanced_sommerfeld_coefficient_mJ_per_K2_per_mol_of_atoms": 0.71, "density_g_per_cm3": 8.13, "volume_Å3_per_atom": 24.44, "magnetic_order": "none", "formation_energy_with_spin_orbit_eV_per_atom": -0.672, "band_gap_with_spin_orbit_eV": 0.0, "states_at_fermi_level_with_spin_orbit_per_eV_per_atom": 0.29, "dimensions_of_bonding": 3, "is_polar": true, "nearest_neighbours_Å": {"Pt–Si": 2.36, "Pt–Sn": 2.73, "Ba–Si": 3.49}, "neighbours": {"Ba": "4 Si at 3.49 Å, 8 Sn (4 at 3.53 and 4 at 3.65 Å) and 4 Pt at 3.67 Å", "Pt": "1 Si at 2.36 Å, 4 Sn at 2.73 Å and 4 Ba at 3.67 Å", "Sn": "2 Pt at 2.73 Å, 2 Si at 2.92 Å, 4 Sn at 3.37 Å and 4 Ba (2 at 3.53 and 2 at 3.65 Å) [distorted cuboctahedron]", "Si": "1 Pt at 2.36 Å, 4 Sn at 2.92 Å and 4 Ba at 3.49 Å"}, "lowest_mixture_of_other_formulas": [{"formula": "BaPtSn3", "space_group": "I4mm", "share_of_atoms": 0.5, "formation_energy_eV_per_atom": -0.734, "structure_is_from": "the Materials Project"}, {"formula": "BaPt2Si2", "space_group": "C2/c", "share_of_atoms": 0.25, "formation_energy_eV_per_atom": -1.036, "structure_is_by_analogy": true}, {"formula": "BaSn2", "space_group": "P-3m1", "share_of_atoms": 0.15, "formation_energy_eV_per_atom": -0.696, "structure_is_from": "the Materials Project"}, {"formula": "Si", "share_of_atoms": 0.1}], "energy_above_that_mixture_meV_per_atom": 48}, "notes_on_the_results": {"notes": ["No moments survive from a start with parallel spins."]}, "run_times": {"relaxation_and_ground_state": ["The learned potential PET-MAD, first guess at the structure, which DFT may not use (5 atoms): 13 s on 4 vCPUs (AMD EPYC).", "r²SCAN single point, 4 runs (5 atoms): from 7 s (256 k-points, light settings) to 16 s (864 k-points) on 4 vCPUs (AMD EPYC), summing to 41 s.", "r²SCAN relaxation (5 atoms, 400 k-points, 5 steps): 16 s on 4 vCPUs (AMD EPYC).", "r²SCAN single point with band energies (5 atoms, 400 k-points, bands at 153 k-points): 22 s on 4 vCPUs (AMD EPYC).", "r²SCAN single point with density of states (5 atoms, 147 k-points, 1,176-point k-mesh for the density of states): 17 s on 4 vCPUs (AMD EPYC).", "r²SCAN+SOC single point with density of states (5 atoms, 147 k-points, 1,176-point k-mesh for the density of states): 16 s on 16 vCPUs (AMD EPYC).", "Together these used 12 vCPU-minutes."]}}